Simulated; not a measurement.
{"formula": "MoMnPt6", "space_group": "P4/mmm", "property": "magnetic ground state among collinear orders", "method": {"name": "r²SCAN", "program": "dft", "known_error": "On metals of V to Ni other than oxides and halides in our tests, it told rightly whether a magnet has a net moment or is an antiferromagnet in 82 of 96, made strong magnets' net moments 14% too large on average, and gave moments to 13 of 22 that have no magnetic order. Its competing phases and elements may have used any of our builds. Put on one zero, their energies agreed within 0.13 meV per atom in nine of ten, but about one magnetic run in fifty ended in another state."}, "notes": ["The moments are spins alone, and a site's is that within a sphere whose radius is about 0.4 of its atom's shortest bond.", "A label such as Pt1 counts that element's sites, in the structure's order.", "The values with spin–orbit coupling rest on a further run, with no atom moved and the spins started along c. All the others leave it out.", "The polarisation is averaged over about 0.1 eV.", "Moments that are too large can reverse the polarisation's sign, as they do in iron.", "In our tests r²SCAN made most magnetic metals' net moments too large, a few by over half. A weak moment can be several times too large, and even a large one may not be real."], "caution": "Some of these results are doubtful; see the notes after them.", "structure": {"cell": {"a": 3.932, "c": 7.842}, "sites": [["Mo", "1a", 0, 0, 0], ["Mn", "1b", 0, 0, 0.5], ["Pt", "1c", 0.5, 0.5, 0], ["Pt", "1d", 0.5, 0.5, 0.5], ["Pt", "4i", 0, 0.5, 0.2456]], "relaxed_in": "r²SCAN", "starting_structure": "a calculated one, made by putting other elements into a structure from the Materials Project or the Crystallography Open Database and relaxing it with the learned potential PET-OMat"}, "values": {"magnetic_order": "ferromagnetic", "kind_of_order_is_decided_in_this_method": true, "net_moment_μB_per_formula_unit": 5.77, "magnetisation_T": 0.55, "site_moments_μB": {"Mo": 0.73, "Mn": 4.22, "Pt1": 0.06, "Pt2": 0.19, "Pt3": 0.11}, "spin_polarisation_at_fermi_level_percent": 24, "with_spin_orbit": {"sizes_of_spin_moments_μB": {"Mo": 0.75, "Mn": 4.21, "Pt": {"from": 0.07, "to": 0.18}}, "net_spin_moment_μB_per_formula_unit": 5.77}, "without_it_on_the_same_k_points": {"sizes_of_spin_moments_μB": {"Mo": 0.81, "Mn": 4.22, "Pt": {"from": 0.08, "to": 0.19}}, "net_spin_moment_μB_per_formula_unit": 5.9}, "list_of_orders": [{"order": "parallel spins", "energy_meV_per_magnetic_atom": 0}, {"order": "spins opposed in none of the Mn–Mn pairs at 3.93 Å and half at 7.84 Å", "energy_meV_per_magnetic_atom": 12.2}, {"order": "spins opposed in half of the Mn–Mn pairs at 3.93 Å and all at 7.84 Å", "energy_meV_per_magnetic_atom": 12.3}, {"order": "spins opposed in none of the Mn–Mn pairs at 3.93 Å and all at 7.84 Å", "energy_meV_per_magnetic_atom": 44}, {"order": "spins opposed in all of the Mn–Mn pairs at 3.93 Å and all at 7.84 Å", "energy_meV_per_magnetic_atom": 69}]}, "ground_state": {"method": "r²SCAN", "program": "dft", "energy_above_hull_meV_per_atom": 14}, "notes_on_the_results": {"notes": ["By their coarse meshes of k-points, the list's energies can be several meV off.", "This is the lowest state found from eight collinear starts. The list's distances and energies, per Mn, are from rougher runs with fewer k-points, on the structure relaxed from parallel spins. With the two compared states relaxed and with the full k-points, the best other state (spins opposed in half of the pairs at 3.93 Å and all at 7.84 Å) lies 11.2 meV per Mn higher. The list leaves out further states, from +45 up."]}}